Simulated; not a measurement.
{"formula": "IrGa", "space_group": "P2_13", "property": "Mössbauer parameters", "of": {"nucleus": "193Ir"}, "method": {"name": "r²SCAN", "program": "dft", "known_error": "These runs use's own PAW data, which differ from the ground state's."}, "notes": ["Spin–orbit coupling is left out, which can move the gradients at and beside Ir. In our tests it moved some heavy elements' by next to nothing, and Bi's in Bi₂Se₃ by over half."], "caution": "The crystal's structure or ground state is in some doubt; see the notes after the results.", "structure": {"cell": {"a": 4.86}, "sites": [["Ir", "4a", 0.361, 0.361, 0.361], ["Ga", "4a", 0.6579, 0.6579, 0.6579]], "relaxed_in": "r²SCAN", "starting_structure": "a calculated one from the Alexandria database"}, "values": {"sites": {"Ir": {"isomer_shift_mm_per_s": -1.22, "quadrupole_splitting_mm_per_s": 2.25, "Vzz_1e21_V_per_m2": 14.6, "asymmetry": 0, "Vzz_axis": "along ⟨111⟩ (towards a neighbouring Ga)"}}}, "ground_state": {"method": "r²SCAN", "program": "dft", "energy_above_hull_meV_per_atom": 20, "magnetic_order": "none"}, "notes_on_the_results": {"notes": ["The parameters are for atoms at rest. Velocities are for the γ ray of 73 keV. The splitting has the sign of eQVzz, for the ground level's tabulated quadrupole moment Q of +751 mb (Stone, IAEA, INDC(NDS)-0833, 2021).", "By Löwdin's projections in the DFT code, Ir's d orbitals hold 8.10 electrons, and dxy + dx²−y² − (dxz + dyz)/2 − dz² is +0.15, with z along the axis of Vzz. These counts move charge from anions to cations, so they compare only between sites with like neighbours, and to about 0.03 electron. A positive imbalance makes Vzz more positive, but uneven p orbitals, which aren't counted, often outweigh it.", "The isomer shift is against Ir metal, from the density at the nucleus by a straight line that is fitted to the measured shifts of 7 sites. So few sites make the known error itself unsure, and five of them are complex ions, which we calculated in salts of our own choice.", "The remaining notes are on the crystal's structure and ground state.", "The crystal lies 20 meV per atom above another structure of this formula, one built by analogy with a form of ZrIr, in space group C2/m.", "Another structure of this formula, a measured one (COD 1523837) in space group Pm-3m, lies 9 meV per atom below the crystal.", "Spin–orbit coupling takes the ground state's density of states at the Fermi level from 0.32 to 0.44 per eV per atom."]}, "run_times": {"this_property": ["r²SCAN single point with electric field gradients (8 atoms, 3,456 k-points): 83 s on 4 vCPUs (Intel Xeon).", "r²SCAN single point with electric field gradients on a coarser k-mesh as a check (8 atoms, 13×13×13 k-mesh): 15 s on 4 vCPUs (Intel Xeon).", "r²SCAN single point (8 atoms, 686 k-points): 24 s on 4 vCPUs (Intel Xeon).", "Together these used 8.1 vCPU-minutes."]}}